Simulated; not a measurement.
{"formula": "CsPdCl3", "space_group": "Ibam", "property": "lattice thermal conductivity", "of": {"temperature_K": 300}, "method": {"name": "the phonons' Boltzmann equation with three-phonon, four-phonon and isotope scattering, and wave-like tunnelling between branches, on forces from r²SCAN+rVV10", "program": "The DFT code, phono3py 4.13 and FourPhonon 1.3, with our own scripts for the force constants", "known_error": "In our tests near 300 K, some in PBEsol, crystals that were too anharmonic for this method or had imaginary modes came out at 0.3 to 4 times the measured value."}, "notes": ["The crystal is taken as perfectly ordered, and any mixing of its elements on one kind of site, as in a solid solution, would usually lower the conductivity, and greatly if their masses differ widely.", "An element's sites are numbered in the order in which the structure lists them.", "Wavevectors q are in the reciprocal axes of the conventional cell.", "The remaining notes are on the crystal's structure and ground state.", "In our tests on compounds of Rh, Ir, Pd, Pt or Au with oxygen or a halogen, the gap in r²SCAN+rVV10 was typically 30 to 50% narrower than HSE06's, which may itself be too wide."], "caution": "Some of these results are doubtful; see the notes after them.", "values": {"conductivity_W_per_m_K": null}, "structure": {"cell": {"a": 10.597, "b": 13.689, "c": 8.204}, "sites": [["Cs", "8g", 0, 0.1767, 0.25], ["Pd", "8j", 0.1462, 0.4487, 0], ["Cl", "8j", 0.062, 0.6064, 0], ["Cl", "8j", 0.1522, 0.0065, 0], ["Cl", "8j", 0.2215, 0.292, 0]], "relaxed_in": "r²SCAN+rVV10", "starting_structure": "a calculated one from the Materials Project"}, "ground_state": {"method": "r²SCAN+rVV10", "program": "dft", "energy_above_hull_meV_per_atom": 48, "magnetic_order": "none"}, "notes_on_the_results": {"notes": ["The conductivity isn't settled, since at 300 K the calculated widths of its phonons are on average 12.3% of their frequencies, and we trust this perturbation theory only up to 8%. Without four-phonon scattering, whose calculated rates are unsure once they are so high, the mean width would be 6.2%. The fitted force constants give no imaginary phonon.", "The solution itself came to 0.30 W/(m K), as a mean over directions. That and the figures below may be far off, and count as no values. In our tests, crystals that were too anharmonic mostly came out at 0.4 to 0.9 times their measured conductivities, but CuI at 4 times. The force constants were fitted to the forces in 70 randomly displaced supercells, with Born charges found by perturbation theory with r²SCAN.", "By direction, the solution came to 0.41 W/(m K) along a, 0.35 along b and 0.13 along c.", "The heat capacity is 1.31 MJ/(m³ K). In displacements as large as classical thermal motion's, the cubic forces are 21% of the harmonic ones. The strongest bonds set that figure, which says little of a loosely held atom. Over all the modes, most of which carry little heat, the phonons' widths are on average 12.3% of their frequencies, and would be 6.2% without four-phonon scattering. Four-phonon collisions make 37% of the scattering of those that carry the heat.", "Half of the heat is carried by phonons below 24 cm⁻¹, and nine tenths below 68, in a spectrum that reaches 355 and whose widest gap runs from 187 to 267. Half is carried by free paths of over 3.2 nm, in modes that hold 0.79% of the heat capacity. Half is carried by phonons that are faster than 1.2 km/s, and half by those that live longer than 2.0 ps. These medians follow whichever modes still carry the heat, so more scattering can raise them. Those figures are of the mean over directions. In the worst one, half of the heat is carried by modes that hold 0.26% of the heat capacity, and the carriers' velocities have a median component that way of 0.83 km/s, and their lifetimes a median of 2.5 ps. In the best, those are 0.60%, 1.0 km/s and 1.6 ps.", "By frequency, in steps of 20 cm⁻¹ from zero, the shares of the heat are 35, 37, 14, 7, 2 and 1%, with 4% above 120. By branch, counted from the lowest at each wavevector, the first 6 carry 12, 17, 17, 14, 5 and 4%, and the other 54 together 32%.", "These are the 8 modes with the largest shares of the heat on this mesh of 350 wavevectors, each with its number of equivalent wavevectors, its frequency, speed and lifetime, and their joint share: branch 4 at q = (1/5, 0, 0), ×2, 24 cm⁻¹, 3.5 km/s, 6.2 ps, 5.2%; branch 2 at q = (0, 1/5, 0), ×2, 10 cm⁻¹, 2.0 km/s, 25 ps, 4.7%; branch 2 at q = (0, 1/5, 1/7), ×4, 12 cm⁻¹, 1.8 km/s, 13 ps, 3.8%; branch 4 at q = (1/5, 0, 1/7), ×4, 24 cm⁻¹, 3.1 km/s, 3.9 ps, 3.8%; branch 1 at q = (0, 1/5, 1/7), ×4, 10 cm⁻¹, 1.2 km/s, 23 ps, 3.0%; branch 3 at q = (0, 1/5, 1/7), ×4, 17 cm⁻¹, 2.5 km/s, 4.6 ps, 2.7%; branch 3 at q = (0, 0, 1/7), ×2, 11 cm⁻¹, 1.7 km/s, 12 ps, 2.1%; branch 2 at q = (1/5, 0, 1/7), ×4, 13 cm⁻¹, 1.9 km/s, 4.8 ps, 1.8%. The modes nearest Γ also stand for the longer waves that the mesh misses, so their shares, and those of the lowest frequencies, depend on the mesh. The four-phonon rates are sampled at random, so the lifetime and share of a mode that is scattered mostly that way can be far off.", "It would be 43% higher without four-phonon scattering, the same with one isotope of each element, and the same by relaxation times, which treat every collision as resisting the flow. Tunnelling between modes gives 57% of it, or 0.17 W/(m K), which is left out of the shares of the heat above. Our own correction for the longest sound waves, which phono3py's mesh samples poorly, gives 6% of the conductivity. In grains of 100 nm, whose walls scatter every phonon, it is 0.29 W/(m K), or 97% as much. That includes 0.17 W/(m K) of tunnelling, which was calculated again with the walls' scattering added to the modes' widths. Of the heat in those grains, tunnelling aside, half is carried below 26 cm⁻¹ and nine tenths below 71, and the lowest three branches carry 43%. With tunnelling, the conductivity within such a grain is 0.40 W/(m K) along a, 0.33 along b and 0.12 along c. Tunnelling isn't calculated again for the mean values without four-phonon scattering and with one isotope of each element, but is held at 0.17 W/(m K).", "By the fitted force constants, the lowest optical mode at Γ is 15 cm⁻¹, moving the atoms mostly along c, with 45% of its kinetic energy on Pd, 36% on Cl (30% on Cl1) and 19% on Cs; and the lowest mode of the waves that double the cell, at q = (1/2, 1/2, 0), is 18 cm⁻¹, moving the atoms mostly along c, with 41% of its kinetic energy on Pd, 39% on Cl (36% on Cl1) and 20% on Cs. Under 40 cm⁻¹ the fit can be off by tens of cm⁻¹, and can hide a weak instability. A mode can be low because its atoms are heavy, so these shares needn't show which atom is held most loosely.", "At 300 K its phonons are strongly damped. Heat then also shifts their frequencies, which is left out, and can change the value by a third or more.", "A separate calculation of its harmonic spectrum, by frozen waves, found no imaginary mode at its own wavevectors.", "The remaining notes are on the crystal's structure and ground state.", "The crystal lies 48 meV per atom above another structure of this formula, one from the Materials Project in space group Pm-3m."]}, "run_times": {"this_property": ["Drawing of randomly displaced supercells: 2 s on 4 vCPUs (AMD EPYC).", "r²SCAN+rVV10 single point, 74 runs: from 10 s (60 atoms, 4 k-points) to 51 s (100 atoms, 9 k-points) on 16 vCPUs, summing to 27 min.", "r²SCAN DFPT permittivity and Born charges with their ground state (20 atoms, 32 k-points, further k-points of its own for the field's response): 30 s on 16 vCPUs (AMD EPYC).", "phono3py and FourPhonon, phonon Boltzmann transport with three-phonon scattering and randomly sampled four-phonon processes, after a fit of force constants to given forces (20 atoms, 350 three-phonon q-points): 5.2 min on 16 vCPUs (AMD EPYC).", "Together these used 8.8 vCPU-hours."]}}